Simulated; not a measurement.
{"formula": "YAcUO6", "space_group": "P-31c", "property": "relaxed structure and formation energy", "method": {"name": "r²SCAN", "program": "dft", "known_error": "On compounds of Pa to Cm in our tests, with or without rVV10, it missed over 50 measured formation enthalpies by 0.07 to 0.08 eV per atom and 147 volumes by 2.2% on average."}, "notes": ["A learned potential took the relaxation's first steps, and DFT finished it. No distortion of lower symmetry was looked for, except any that an order of spins or orbitals brings, so the crystal may be unstable against one.", "The values with spin–orbit coupling rest on a further run, with no atom moved. All the others leave it out. With Pa to Cm we haven't tested the coupling's effect on the formation energy against measurement, and it can differ much between functionals and between programs.", "The hull is built from a list of measured and predicted phases of these elements, in the same method. Most of those were relaxed by a learned potential and then loosely by DFT, which in a few left the potential's cell as it was.", "In our tests the cohesive energies of 22 transition metals missed by 0.4 eV per atom on average, and a compound carries its elements' errors in proportion.", "In our tests the cohesive energies of Th to Cm missed by up to 1 eV per atom.", "Our list of phases has no other structure of this formula, so none was compared.", "Actinium and uranium have no stable isotopes, so this crystal is radioactive.", "Where empty 5f levels set the gap, that in r²SCAN can be far narrower than a hybrid functional's, and we haven't tested it against measurement.", "With spin–orbit coupling a gap in r²SCAN is usually too narrow, so it needn't be nearer the real one than the gap without."], "values": {"formation_energy_eV_per_atom": -3.62, "energy_above_hull_meV_per_atom": 61, "cohesive_energy_eV_per_atom": 6.97, "band_gap_eV": 2.44, "gap_is_direct": true, "least_direct_gap_eV": 2.44, "density_g_per_cm3": 7.16, "volume_Å3_per_atom": 16.75, "magnetic_order": "none", "formation_energy_with_spin_orbit_eV_per_atom": -3.648, "band_gap_with_spin_orbit_eV": 2.19, "least_direct_gap_with_spin_orbit_eV": 2.19, "dimensions_of_bonding": 3, "is_polar": false, "nearest_neighbours_Å": {"U–O": 2.09, "Y–O": 2.26, "Ac–O": 2.56}, "neighbours": {"Y": "6 O at 2.26 Å [YO₆ octahedron, angles 75 to 98°]", "Ac": "6 O at 2.56 Å [AcO₆ octahedron]", "U": "6 O at 2.09 Å [UO₆ octahedron, angles 82 to 95°]", "O": "1 U at 2.09 Å, 1 Y at 2.26 Å and 1 Ac at 2.56 Å"}, "shortest_distances_of_other_pairs_Å": {"Y–U": 3.37}, "lowest_mixture_of_other_formulas": [{"formula": "Ac2UO6", "space_group": "Immm", "share_of_atoms": 0.5, "formation_energy_eV_per_atom": -3.62, "structure_is_by_analogy": true}, {"formula": "Y2UO6", "space_group": "Immm", "share_of_atoms": 0.5, "formation_energy_eV_per_atom": -3.741, "structure_is_by_analogy": true}], "energy_above_that_mixture_meV_per_atom": 61}, "structure": {"cell": {"a": 5.845, "c": 10.191}, "sites": [["Y", "2c", "1/3", "2/3", 0.25], ["Ac", "2b", 0, 0, 0], ["U", "2d", "2/3", "1/3", 0.25], ["O", "12i", 0.0221, 0.3725, 0.6416]], "relaxed_in": "r²SCAN", "before_relaxation": {"source": "a calculated one from the Alexandria database", "space_group": "P-31c", "cell": {"a": 5.874, "c": 10.262}, "sites": [["Y", "2c", "1/3", "2/3", 0.25], ["Ac", "2b", 0, 0, 0], ["U", "2d", "2/3", "1/3", 0.25], ["O", "12i", 0.0231, 0.3715, 0.6414]]}}, "notes_on_the_results": {"notes": ["Through its 6 O, Y shares edges with 3 U, and corners with 6 Ac. Through its 6 O, Ac shares corners with 6 Y and 6 U. Through its 6 O, U shares edges with 3 Y, and corners with 6 Ac.", "The formation energy is relative to hcp Y (ferromagnetic in r²SCAN, unlike the real metal; the moments lower that metal by about 40 meV per Y atom), fcc Ac, α-U and O₂ molecules.", "No moments survive from a start with parallel spins.", "The band gap is direct, at Γ."]}, "run_times": {"relaxation_and_ground_state": ["The learned potential PET-OMat, first guess at the structure, which DFT may not use (18 atoms): 8 s on 4 vCPUs (AMD EPYC).", "r²SCAN single point, 3 runs (18 atoms): from 14 s (32 k-points) to 53 s (48 k-points, spin-polarised) on 4 vCPUs (Intel Xeon), summing to 1.8 min.", "r²SCAN relaxation (18 atoms, 48 k-points, 5 steps): 80 s on 4 vCPUs (Intel Xeon).", "r²SCAN single point with band energies, 2 runs (18 atoms, 48 k-points): 9 s (bands at 38 k-points) and 12 s (bands at 36 k-points) on 16 vCPUs (Intel Xeon).", "r²SCAN+SOC single point with band energies, 2 runs (18 atoms, 32 k-points): 34 s (bands at 8 k-points) and 5.3 min (with a search for the band edges over many further k-points) on 16 vCPUs.", "Together these used 1.9 vCPU-hours."]}}